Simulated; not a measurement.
{"material": "amorphous SiO₂/largely crystalline HfO₂ with an oxide layer of 75% B and 25% Ba", "family": "dipole layers between amorphous silica and largely crystalline hafnia", "design": {"dopant": "B", "codopant": "Ba", "share": 25}, "added_cations_1e14_per_cm2": {"B": 5.44, "Ba": 1.81}, "method": "Learned potentials made this structure. NEP89 quenched the two films, and PET-MAD relaxed them, and then, with every mass set to 25 u, melted the middle of the stack at 5000 K, held it at 3200 K for 4.5 ps, cooled it to 1400 K in 9 ps and then to 100 K, and relaxed it. r²SCAN at 500 eV (PAW, Γ point, dipole correction) then relaxed it for up to 12 steps, towards 0.12 eV/Å. Atoms tagged 0 stayed where the potentials put them, and those tagged 2 moved as one body. The undoped stacks' and crystalline oxides' values were calculated beforehand in the DFT code, with the same PAW files. A threshold shift is the vacuum step of a blank, which is the same stack with a layer of HfO₂, less this stack's.", "check_against_measurements": "This method missed its check: for six elements, differences between mean shifts were 0.32 V off, where 0.25 was allowed and predicting no change gives 0.44. That supports a large change's direction, and not its size. The other quantities are unchecked. No measured shift was compared for B. No measured shift was compared for Ba.", "limits": "There is no silicon channel, gate metal or fixed charge, and the layer was put at the interface by hand. The potentials have no explicit long-range electrostatics. PET-MAD's energies favour large dipoles more than r²SCAN's do, so it probably exaggerates differences between layers. The slab's free faces can set its gap. The melt's height is fixed by an assumed volume for each oxide, which the added thickness mostly repeats.", "note": "This is one small glass. Its step scatters from glass to glass by 0.6 to 1.2 V, depending on the layer, so only the mean of many is a prediction. A state's shares are as the DFT code divides it among the atoms, and another division would give other shares.", "zero_of_the_shifts": "The blank only adds HfO₂ to HfO₂, which should shift nothing, yet its vacuum step lies 0.26 ± 0.05 V from that of the stack with no layer, for an unknown cause. So the zero of these shifts is unsure by about that much, and those from the blank were mostly more negative than the measured ones.", "threshold_shift_of_all_cells_V": {"mean": -0.662, "standard_error": 0.083, "cells": 128, "mean_from_the_stack_with_no_layer": -0.397}, "r2SCAN": {"vacuum_step_hafnia_less_silica_eV": -1.83, "slab_gap_eV": 3.757, "highest_filled_state_shares": {"O": 0.95, "Si": 0.03, "Hf": 0.01, "B": 0.0, "Ba": 0.01}, "lowest_empty_state_shares": {"O": 0.46, "Si": 0.0, "Hf": 0.54, "B": 0.0, "Ba": 0.0}, "threshold_shift_V": 0.155, "largest_force_left_eV_per_angstrom": 0.09, "dopants": {"B": {"effective_coordination_number": 3.1, "oxygen_bond_angstrom": 1.385, "share_of_its_oxygens_on_Si": 0.33, "share_of_its_oxygens_on_Hf": 0.67}, "Ba": {"effective_coordination_number": 6.46, "oxygen_bond_angstrom": 2.78, "share_of_its_oxygens_on_Si": 0.43, "share_of_its_oxygens_on_Hf": 0.64}}, "Si_O_Si_bridges": 44, "oxygens_on_one_Si": 9, "O_O_bonds": 0}, "structure_from_the_learned_potentials": {"cell_angstrom": [10.5, 10.5, 29.0], "elements": "O O O Si O O O Si Si Si O O O O Si O O O O O O O O O O Si Si O O O Si Si O Si O O Si O O O Si Si Si O Si O O Si O O O O O O O O Si O Si O O Si Si O Si O Si Si O Si O O O Hf O O Hf O O Hf O O O Hf O O Hf Hf Hf O O Hf Hf O O O Hf Hf O O O O O O O Hf O Hf Hf Hf O O O O O O O Hf O O Hf O O Hf O Hf O O O Hf Hf O Hf O O O O O O O O Hf Hf O O B B O O O O O O O B B Ba O O O B B Ba", "tags": "1001110110101101100000101001101011100010000010100111001000101100001101112212211111121222211122112122221221111212122211112211211111112121122221211111111111111111111", "positions_angstrom": [[6.577, 1.317, 11.833], [8.244, 7.063, 5.178], [1.873, 1.411, 6.997], [2.617, 5.121, 11.305], [2.999, 8.959, 12.14], [2.326, 6.246, 10.18], [1.326, 9.439, 7.266], [6.787, 7.869, 13.753], [9.568, 2.644, 9.503], [7.905, 9.722, 8.473], [7.474, 3.848, 11.591], [9.821, 8.393, 6.456], [7.494, 9.079, 12.909], [1.21, 4.54, 11.904], [4.308, 3.884, 6.386], [10.283, 2.403, 13.024], [5.731, 3.078, 9.96], [9.495, 9.501, 8.803], [7.973, 9.884, 5.262], [5.726, 4.216, 5.663], [7.394, 2.097, 5.53], [3.8, 10.243, 7.491], [8.833, 0.342, 11.987], [7.485, 3.846, 7.579], [7.35, 5.691, 9.454], [7.238, 3.66, 5.966], [0.405, 1.994, 6.746], [0.076, 2.069, 10.59], [5.355, 7.225, 13.275], [1.698, 5.361, 7.733], [4.286, 9.966, 12.443], [2.68, 9.256, 8.114], [3.337, 3.906, 10.501], [0.319, 3.974, 13.15], [8.112, 2.037, 9.819], [7.784, 0.582, 7.592], [1.443, 4.853, 6.202], [3.001, 4.612, 5.692], [5.679, 5.75, 11.381], [8.394, 4.509, 5.188], [8.338, 4.94, 8.437], [3.43, 1.327, 7.386], [1.965, 6.646, 8.672], [0.536, 7.417, 8.729], [7.17, 10.196, 11.601], [4.382, 4.26, 7.99], [9.448, 4.249, 9.408], [0.031, 8.687, 7.859], [7.431, 8.528, 7.434], [2.297, 9.756, 9.658], [5.453, 5.009, 13.753], [5.578, 9.587, 11.611], [0.649, 3.451, 6.109], [0.347, 5.81, 5.399], [7.32, 9.835, 9.973], [4.195, 2.248, 6.299], [9.213, 5.822, 5.714], [9.158, 5.789, 7.341], [7.191, 5.376, 11.039], [9.852, 1.128, 5.866], [4.585, 10.362, 13.985], [10.195, 1.193, 11.892], [8.248, 0.815, 6.038], [3.086, 7.684, 8.053], [8.273, 8.459, 6.019], [10.147, 2.132, 8.142], [2.292, 10.158, 11.235], [4.287, 3.344, 9.339], [3.798, 1.894, 8.859], [6.95, 2.517, 10.816], [3.462, 0.749, 11.71], [6.386, 8.319, 15.269], [9.116, 1.033, 21.547], [5.193, 9.87, 22.247], [3.995, 4.297, 15.855], [3.919, 2.727, 23.445], [5.392, 6.191, 21.935], [10.307, 10.354, 19.538], [9.484, 7.925, 21.093], [2.404, 4.071, 19.848], [8.855, 2.683, 18.542], [2.097, 0.64, 17.963], [1.689, 2.488, 16.724], [2.812, 7.753, 23.191], [3.742, 1.155, 16.309], [1.024, 4.403, 21.752], [5.286, 2.657, 21.905], [7.746, 0.991, 23.083], [0.355, 6.4, 21.735], [6.978, 8.804, 18.541], [2.949, 4.762, 18.11], [6.591, 6.84, 18.778], [2.572, 4.406, 23.054], [3.373, 9.708, 23.64], [8.819, 3.695, 21.275], [3.832, 8.177, 15.34], [10.454, 2.602, 22.012], [3.808, 0.386, 19.187], [5.992, 8.139, 22.736], [6.841, 5.978, 23.432], [3.779, 4.31, 21.409], [6.307, 4.376, 21.528], [6.699, 0.399, 15.874], [8.706, 9.512, 23.045], [1.118, 8.348, 22.282], [10.414, 6.632, 18.435], [4.775, 6.557, 19.625], [4.692, 6.187, 15.217], [4.956, 4.096, 17.756], [7.967, 7.612, 22.606], [2.513, 6.38, 15.425], [9.115, 2.66, 23.564], [0.946, 2.676, 19.84], [1.441, 2.736, 23.617], [1.543, 6.162, 23.496], [1.096, 0.744, 22.076], [7.125, 6.813, 20.824], [0.115, 1.355, 18.4], [8.331, 6.232, 11.807], [10.099, 8.283, 17.118], [10.204, 9.841, 21.483], [3.846, 7.78, 21.533], [2.637, 9.609, 20.031], [7.441, 1.499, 17.347], [6.13, 0.048, 23.822], [1.916, 4.474, 16.201], [1.843, 6.346, 20.087], [6.267, 2.966, 16.777], [8.055, 6.804, 14.042], [3.183, 7.807, 19.478], [8.405, 4.371, 19.426], [3.991, 2.66, 19.23], [7.878, 4.304, 22.93], [8.417, 6.145, 18.221], [6.41, 0.929, 21.518], [9.992, 5.502, 20.029], [6.244, 0.603, 18.706], [6.64, 2.743, 23.413], [9.271, 6.036, 22.942], [3.796, 0.931, 21.569], [3.997, 6.019, 23.454], [4.989, 9.833, 15.915], [2.672, 1.127, 23.215], [4.248, 9.38, 17.832], [9.341, 0.859, 16.895], [0.929, 8.335, 16.922], [2.556, 1.44, 16.901], [3.566, 5.689, 12.492], [9.584, 5.026, 13.461], [1.492, 8.599, 15.684], [1.274, 3.987, 14.433], [0.885, 0.072, 11.929], [5.527, 6.071, 17.032], [5.336, 9.528, 20.14], [5.022, 5.85, 12.618], [8.687, 5.99, 13.109], [4.941, 2.527, 14.069], [0.398, 5.233, 17.242], [1.7, 7.806, 17.941], [6.477, 4.585, 18.984], [2.566, 7.747, 15.459], [6.254, 9.773, 19.127], [9.114, 9.645, 15.032]]}, "structure_after_r2SCAN": {"cell_angstrom": [10.5, 10.5, 29.0], "elements": "O O O Si O O O Si Si Si O O O O Si O O O O O O O O O O Si Si O O O Si Si O Si O O Si O O O Si Si Si O Si O O Si O O O O O O O O Si O Si O O Si Si O Si O Si Si O Si O O O Hf O O Hf O O Hf O O O Hf O O Hf Hf Hf O O Hf Hf O O O Hf Hf O O O O O O O Hf O Hf Hf Hf O O O O O O O Hf O O Hf O O Hf O Hf O O O Hf Hf O Hf O O O O O O O O Hf Hf O O B B O O O O O O O B B Ba O O O B B Ba", "tags": "1001110110101101100000101001101011100010000010100111001000101100001101112212211111121222211122112122221221111212122211112211211111112121122221211111111111111111111", "positions_angstrom": [[6.634, 1.328, 11.829], [8.244, 7.063, 5.178], [1.873, 1.411, 6.997], [2.665, 5.136, 11.306], [3.048, 8.991, 12.19], [2.324, 6.243, 10.179], [1.326, 9.439, 7.266], [6.916, 7.88, 13.711], [9.592, 2.657, 9.502], [7.905, 9.722, 8.473], [7.473, 3.86, 11.567], [9.821, 8.393, 6.456], [7.634, 9.041, 12.822], [1.282, 4.536, 11.939], [4.308, 3.884, 6.386], [10.352, 2.397, 13.042], [5.757, 3.057, 9.925], [9.495, 9.501, 8.803], [7.973, 9.884, 5.262], [5.726, 4.216, 5.663], [7.394, 2.097, 5.53], [3.8, 10.243, 7.491], [8.883, 0.381, 11.98], [7.485, 3.846, 7.579], [7.364, 5.722, 9.432], [7.238, 3.66, 5.966], [0.405, 1.994, 6.746], [0.114, 2.108, 10.592], [5.485, 7.22, 13.277], [1.698, 5.361, 7.733], [4.32, 10.022, 12.474], [2.68, 9.256, 8.114], [3.38, 3.92, 10.504], [0.371, 3.971, 13.16], [8.145, 2.033, 9.817], [7.784, 0.582, 7.592], [1.443, 4.853, 6.202], [3.001, 4.612, 5.692], [5.702, 5.791, 11.321], [8.394, 4.509, 5.188], [8.338, 4.94, 8.437], [3.43, 1.327, 7.386], [1.965, 6.646, 8.672], [0.536, 7.417, 8.729], [7.225, 10.202, 11.593], [4.382, 4.26, 7.99], [9.45, 4.259, 9.415], [0.031, 8.687, 7.859], [7.431, 8.528, 7.434], [2.314, 9.736, 9.671], [5.527, 4.98, 13.652], [5.634, 9.606, 11.7], [0.649, 3.451, 6.109], [0.347, 5.81, 5.399], [7.319, 9.836, 9.972], [4.195, 2.248, 6.299], [9.213, 5.822, 5.714], [9.158, 5.789, 7.341], [7.21, 5.393, 11.01], [9.852, 1.128, 5.866], [4.607, 10.435, 14.019], [10.252, 1.214, 11.884], [8.248, 0.815, 6.038], [3.086, 7.684, 8.053], [8.273, 8.459, 6.019], [10.147, 2.132, 8.142], [2.341, 10.156, 11.239], [4.304, 3.34, 9.333], [3.798, 1.894, 8.859], [6.974, 2.521, 10.79], [3.512, 0.754, 11.667], [6.576, 8.407, 15.211], [9.315, 1.089, 21.44], [5.392, 9.925, 22.141], [4.199, 4.271, 15.807], [4.118, 2.783, 23.339], [5.591, 6.246, 21.828], [10.511, 10.407, 19.432], [9.694, 7.986, 20.972], [2.589, 4.143, 19.75], [9.077, 2.677, 18.43], [2.31, 0.659, 17.919], [1.942, 2.5, 16.66], [3.011, 7.808, 23.085], [4.053, 1.206, 16.42], [1.223, 4.459, 21.646], [5.485, 2.713, 21.798], [7.945, 1.046, 22.977], [0.554, 6.455, 21.628], [7.211, 8.834, 18.443], [3.205, 4.82, 18.04], [6.823, 6.861, 18.686], [2.771, 4.462, 22.948], [3.572, 9.763, 23.534], [9.008, 3.736, 21.159], [4.033, 8.165, 15.342], [10.653, 2.657, 21.905], [4.035, 0.44, 19.111], [6.19, 8.194, 22.63], [7.04, 6.033, 23.326], [3.977, 4.366, 21.303], [6.506, 4.431, 21.422], [6.883, 0.472, 15.739], [8.905, 9.567, 22.939], [1.317, 8.403, 22.176], [10.654, 6.691, 18.379], [4.999, 6.584, 19.533], [4.858, 6.157, 15.162], [5.196, 4.107, 17.698], [8.166, 7.667, 22.5], [2.698, 6.37, 15.343], [9.314, 2.716, 23.458], [1.142, 2.73, 19.727], [1.64, 2.792, 23.511], [1.742, 6.217, 23.39], [1.295, 0.8, 21.97], [7.337, 6.87, 20.724], [0.327, 1.384, 18.279], [8.351, 6.228, 11.793], [10.304, 8.298, 17.003], [10.402, 9.896, 21.377], [4.045, 7.836, 21.427], [2.877, 9.647, 19.954], [7.685, 1.496, 17.234], [6.329, 0.103, 23.716], [2.12, 4.488, 16.154], [2.023, 6.418, 19.954], [6.55, 3.014, 16.706], [8.158, 6.798, 14.035], [3.427, 7.873, 19.345], [8.664, 4.394, 19.29], [4.226, 2.702, 19.177], [8.077, 4.359, 22.824], [8.655, 6.189, 18.134], [6.608, 0.984, 21.412], [10.192, 5.549, 19.953], [6.439, 0.615, 18.566], [6.839, 2.798, 23.307], [9.47, 6.092, 22.836], [3.995, 0.986, 21.463], [4.196, 6.074, 23.348], [5.182, 9.839, 15.882], [2.87, 1.182, 23.109], [4.444, 9.335, 17.793], [9.573, 0.852, 16.762], [1.13, 8.346, 16.792], [2.81, 1.472, 16.898], [3.622, 5.748, 12.462], [9.606, 4.985, 13.418], [1.668, 8.579, 15.534], [1.262, 4.028, 14.483], [0.931, 0.082, 11.928], [5.756, 6.065, 16.944], [5.578, 9.565, 20.053], [5.071, 5.855, 12.564], [8.738, 5.972, 13.083], [5.495, 2.499, 14.203], [0.643, 5.212, 17.278], [1.926, 7.855, 17.809], [6.731, 4.616, 18.907], [2.76, 7.742, 15.376], [6.475, 9.795, 19.026], [9.36, 9.641, 14.868]]}, "run_times": ["melt and quench of 2 cells with the learned potential PET-MAD, 64 runs (163 atoms): 2,264 to 5,945 s each on 4 vCPUs (AMD EPYC, Intel Xeon).", "r²SCAN relaxation, 128 runs (163 atoms): 100 to 1,123 s each on 16 vCPUs (AMD EPYC, Intel Xeon).", "HSE06 single point, 4 runs (163 atoms): 363 to 443 s each on 16 vCPUs (AMD EPYC)."]}